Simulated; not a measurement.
{"formula": "YMgInS4", "space_group": "Imma", "property": "infrared spectrum", "method": {"name": "r²SCAN, from the harmonic vibrations at Γ and the Born charges", "program": "dft", "known_error": "In our tests of r²SCAN on 200 measured infrared and Raman lines of 41 crystals, half of the frequencies were within 1.6% and nine in ten within 7%, soft ones worst, but no intensity was compared with a measurement."}, "notes": ["By symmetry, the optical modes are 5Ag + 2B1g + 4B2g + 4B3g, seen in Raman spectra alone; 8B1u + 6B2u + 6B3u, seen in infrared spectra alone; and 4Au, seen in neither.", "Only a few kinds of bond are examined in naming a mode's motion, so it may also stretch others.", "The lines are at their harmonic, transverse frequencies. Stability away from Γ wasn't calculated. Intensities are areas, averaged over directions and for a mole of the formula as it's written. A relative one has the largest as 100, and is null where symmetry forbids the line. Brackets give the direction of the field that is absorbed. Only the main shares of the kinetic energy are given.", "The remaining notes are on the crystal's structure and ground state.", "The gap in r²SCAN is typically 20 to 30% too narrow, by our tests."], "structure": {"cell": {"a": 7.718, "b": 7.772, "c": 10.917}, "sites": [["Y", "4a", 0, 0, 0], ["Mg", "4c", 0.25, 0.25, 0.25], ["In", "4e", 0, 0.25, 0.6317], ["S", "8h", 0, 0.0213, 0.2485], ["S", "8i", 0.2446, 0.25, 0.0089]], "relaxed_in": "r²SCAN", "starting_structure": "a calculated one from the Alexandria database"}, "values": {"infrared_active_lines": 20, "strongest_line_cm-1": 220, "its_intensity_km_per_mol": 862, "total_intensity_km_per_mol": 3659, "highest_polar_longitudinal_frequency_cm-1": 380, "lines": [{"frequency_cm-1": 70, "symmetry": "B2u (∥ b)", "relative_intensity": 0, "raman_active": false, "kinetic_energy": "Y 66%, S 23%"}, {"frequency_cm-1": 72, "symmetry": "Au", "relative_intensity": null, "raman_active": false, "kinetic_energy": "Y 68%, S 25%"}, {"frequency_cm-1": 77, "symmetry": "B2u (∥ b)", "relative_intensity": 0, "raman_active": false, "kinetic_energy": "Y 41%, In 32%, S 23%"}, {"frequency_cm-1": 87, "symmetry": "B3u (∥ a)", "relative_intensity": 0, "raman_active": false, "kinetic_energy": "S 38%, Mg 36%, Y 25%"}, {"frequency_cm-1": 90, "symmetry": "B1u (∥ c)", "relative_intensity": 2, "raman_active": false, "kinetic_energy": "In 40%, S 26%, Y 25%"}, {"frequency_cm-1": 91, "symmetry": "B3u (∥ a)", "relative_intensity": 6, "raman_active": false, "kinetic_energy": "S 44%, In 38%, Mg 17%"}, {"frequency_cm-1": 92, "symmetry": "B3g", "relative_intensity": null, "raman_active": true, "kinetic_energy": "In 75%, S 25%"}, {"frequency_cm-1": 95, "symmetry": "Ag", "relative_intensity": null, "raman_active": true, "kinetic_energy": "In 76%, S 24%"}, {"frequency_cm-1": 102, "symmetry": "B2g", "relative_intensity": null, "raman_active": true, "kinetic_energy": "In 77%, S 23%"}, {"frequency_cm-1": 127, "symmetry": "B1u (∥ c)", "relative_intensity": 2, "raman_active": false, "kinetic_energy": "Y 50%, Mg 25%, S 25%"}, {"frequency_cm-1": 137, "symmetry": "Au", "relative_intensity": null, "raman_active": false, "kinetic_energy": "Mg 59%, S 29%"}, {"frequency_cm-1": 158, "symmetry": "B1g", "relative_intensity": null, "raman_active": true, "kinetic_energy": "S 100%"}, {"frequency_cm-1": 168, "symmetry": "B2g", "relative_intensity": null, "raman_active": true, "kinetic_energy": "S 87%"}, {"frequency_cm-1": 184, "symmetry": "Ag", "relative_intensity": null, "raman_active": true, "kinetic_energy": "S 88%"}, {"frequency_cm-1": 201, "symmetry": "B3g", "relative_intensity": null, "raman_active": true, "kinetic_energy": "S 92%"}, {"frequency_cm-1": 212, "symmetry": "B1g", "relative_intensity": null, "raman_active": true, "kinetic_energy": "S 100%"}, {"frequency_cm-1": 218, "symmetry": "B1u (∥ c)", "relative_intensity": 62, "raman_active": false, "kinetic_energy": "S 46%, Y 38%, Mg 15%", "motion": "stretches Mg–S"}, {"frequency_cm-1": 220, "symmetry": "B3u (∥ a)", "relative_intensity": 4, "raman_active": false, "kinetic_energy": "S 49%, Y 33%, In 16%"}, {"frequency_cm-1": 220, "symmetry": "B2u (∥ b)", "relative_intensity": 100, "raman_active": false, "kinetic_energy": "S 59%, Y 32%"}, {"frequency_cm-1": 224, "symmetry": "B3u (∥ a)", "relative_intensity": 5, "raman_active": false, "kinetic_energy": "Mg 58%, S 36%", "motion": "stretches Mg–S"}, {"frequency_cm-1": 225, "symmetry": "Au", "relative_intensity": null, "raman_active": false, "kinetic_energy": "S 63%, Mg 31%", "motion": "stretches Mg–S"}, {"frequency_cm-1": 226, "symmetry": "B2u (∥ b)", "relative_intensity": 0, "raman_active": false, "kinetic_energy": "S 68%, Mg 20%", "motion": "stretches Mg–S"}, {"frequency_cm-1": 233, "symmetry": "B2g", "relative_intensity": null, "raman_active": true, "kinetic_energy": "S 99%"}, {"frequency_cm-1": 234, "symmetry": "B1u (∥ c)", "relative_intensity": 0, "raman_active": false, "kinetic_energy": "Mg 45%, Y 25%, In 18%"}, {"frequency_cm-1": 244, "symmetry": "Ag", "relative_intensity": null, "raman_active": true, "kinetic_energy": "S 97%"}, {"frequency_cm-1": 249, "symmetry": "B2u (∥ b)", "relative_intensity": 0, "raman_active": false, "kinetic_energy": "Mg 47%, In 24%, Y 16%"}, {"frequency_cm-1": 253, "symmetry": "B3g", "relative_intensity": null, "raman_active": true, "kinetic_energy": "S 91%"}, {"frequency_cm-1": 255, "symmetry": "B1u (∥ c)", "relative_intensity": 0, "raman_active": false, "kinetic_energy": "S 81%"}, {"frequency_cm-1": 256, "symmetry": "Au", "relative_intensity": null, "raman_active": false, "kinetic_energy": "S 82%"}, {"frequency_cm-1": 264, "symmetry": "B3u (∥ a)", "relative_intensity": 70, "raman_active": false, "kinetic_energy": "Mg 70%, S 24%", "motion": "stretches Mg–S"}, {"frequency_cm-1": 282, "symmetry": "B1u (∥ c)", "relative_intensity": 35, "raman_active": false, "kinetic_energy": "Mg 68%, S 24%", "motion": "stretches Mg–S"}, {"frequency_cm-1": 302, "symmetry": "B1u (∥ c)", "relative_intensity": 40, "raman_active": false, "kinetic_energy": "S 67%, Mg 22%", "motion": "stretches Mg–S and In–S"}, {"frequency_cm-1": 302, "symmetry": "B3u (∥ a)", "relative_intensity": 54, "raman_active": false, "kinetic_energy": "S 73%", "motion": "stretches In–S"}, {"frequency_cm-1": 302, "symmetry": "B2u (∥ b)", "relative_intensity": 42, "raman_active": false, "kinetic_energy": "S 77%", "motion": "stretches In–S"}, {"frequency_cm-1": 303, "symmetry": "Ag", "relative_intensity": null, "raman_active": true, "kinetic_energy": "S 92%", "motion": "stretches In–S"}, {"frequency_cm-1": 303, "symmetry": "B2g", "relative_intensity": null, "raman_active": true, "kinetic_energy": "S 92%", "motion": "stretches In–S"}, {"frequency_cm-1": 313, "symmetry": "B3g", "relative_intensity": null, "raman_active": true, "kinetic_energy": "S 92%", "motion": "stretches In–S"}, {"frequency_cm-1": 352, "symmetry": "B1u (∥ c)", "relative_intensity": 0, "raman_active": false, "kinetic_energy": "S 84%", "motion": "stretches In–S and Mg–S"}, {"frequency_cm-1": 359, "symmetry": "Ag", "relative_intensity": null, "raman_active": true, "kinetic_energy": "S 100%", "motion": "stretches In–S"}]}, "ground_state": {"method": "r²SCAN", "program": "dft", "energy_above_hull_meV_per_atom": 28, "magnetic_order": "none"}, "notes_on_the_results": {"notes": ["The Born charges, as means over directions and each element's atoms, are 3.81 for Y, 2.37 for Mg, 3.27 for In and −2.36 for S. A line's dipole needn't follow from the mean Born charges, since their principal values run from −3.42 to −1.65 for S."]}, "run_times": {"this_property": ["r²SCAN DFPT Γ-point phonons, permittivity and Born charges with their ground state (14 atoms, 4×4×4 k-mesh, 5×5×5 k-mesh for the density and further k-points of its own for the field's response): 68 s on 16 vCPUs (AMD EPYC)."]}}